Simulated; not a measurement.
{"material": "amorphous SiO₂/largely crystalline HfO₂ with an oxide layer of 75% Lu and 25% Al", "family": "dipole layers between amorphous silica and largely crystalline hafnia", "design": {"dopant": "Al", "codopant": "Lu", "share": 75}, "added_cations_1e14_per_cm2": {"Al": 1.81, "Lu": 5.44}, "method": "Learned potentials made this structure. NEP89 quenched the two films, and PET-MAD relaxed them, and then, with every mass set to 25 u, melted the middle of the stack at 5000 K, held it at 3200 K for 4.5 ps, cooled it to 1400 K in 9 ps and then to 100 K, and relaxed it. r²SCAN at 500 eV (PAW, Γ point, dipole correction) then relaxed it for up to 12 steps, towards 0.12 eV/Å. Atoms tagged 0 stayed where the potentials put them, and those tagged 2 moved as one body. The undoped stacks' and crystalline oxides' values were calculated beforehand in the DFT code, with the same PAW files. A threshold shift is the vacuum step of a blank, which is the same stack with a layer of HfO₂, less this stack's.", "check_against_measurements": "This method missed its check: for six elements, differences between mean shifts were 0.32 V off, where 0.25 was allowed and predicting no change gives 0.44. That supports a large change's direction, and not its size. The other quantities are unchecked. Measured with Al alone, in other stacks: +40 mV for each 10¹⁴/cm² (Suarez-Segovia et al., IEEE Electron Device Letters), and +0.12 V for 0.56 nm of its oxide (Zheng et al., IEEE Transactions on Electron Devices, 2022). No measured shift was compared for Lu.", "limits": "There is no silicon channel, gate metal or fixed charge, and the layer was put at the interface by hand. The potentials have no explicit long-range electrostatics. PET-MAD's energies favour large dipoles more than r²SCAN's do, so it probably exaggerates differences between layers. The slab's free faces can set its gap. The melt's height is fixed by an assumed volume for each oxide, which the added thickness mostly repeats.", "note": "This is one small glass. Its step scatters from glass to glass by 0.6 to 1.2 V, depending on the layer, so only the mean of many is a prediction. A state's shares are as the DFT code divides it among the atoms, and another division would give other shares.", "zero_of_the_shifts": "The blank only adds HfO₂ to HfO₂, which should shift nothing, yet its vacuum step lies 0.26 ± 0.05 V from that of the stack with no layer, for an unknown cause. So the zero of these shifts is unsure by about that much, and those from the blank were mostly more negative than the measured ones. This layer's mean shift is negative from the blank and positive from the stack with no layer, so the calculation doesn't show which way it moves a threshold.", "threshold_shift_of_all_cells_V": {"mean": -0.116, "standard_error": 0.075, "cells": 128, "mean_from_the_stack_with_no_layer": 0.149}, "r2SCAN": {"vacuum_step_hafnia_less_silica_eV": -1.919, "slab_gap_eV": 3.464, "highest_filled_state_shares": {"O": 0.86, "Si": 0.02, "Hf": 0.0, "Lu": 0.12, "Al": 0.0}, "lowest_empty_state_shares": {"O": 0.51, "Si": 0.01, "Hf": 0.43, "Lu": 0.04, "Al": 0.01}, "threshold_shift_V": 1.152, "largest_force_left_eV_per_angstrom": 0.862, "dopants": {"Al": {"effective_coordination_number": 4.86, "oxygen_bond_angstrom": 1.834, "share_of_its_oxygens_on_Si": 0.3, "share_of_its_oxygens_on_Hf": 0.7}, "Lu": {"effective_coordination_number": 5.4, "oxygen_bond_angstrom": 2.214, "share_of_its_oxygens_on_Si": 0.68, "share_of_its_oxygens_on_Hf": 0.5}}, "Si_O_Si_bridges": 38, "oxygens_on_one_Si": 20, "O_O_bonds": 0}, "structure_from_the_learned_potentials": {"cell_angstrom": [10.5, 10.5, 29.0], "elements": "O Si Si O O Si Si O O Si O O O O O O Si Si O O O O O Si O O O O O Si O O Si Si Si O O O O O Si O Si O O Si O Si O O O O O O Si Si Si O Si O Si O O O O O Si Si Si O O O O O Hf O O O O O Hf O Hf O Hf O O O O Hf O O O O O Hf O Hf Hf O Hf O O Hf Hf O O O O Hf O O Hf O O Hf Hf O Hf Hf O Hf Hf O O O Hf O O O O Hf O Hf O O Hf Hf O O O O O O Lu Lu O O Al Lu Lu Al O O O Lu Lu O O O O O O O", "tags": "10001001011011011111001100001111101001110010110010011001110010110010011122221221212122121122222112222121121211221221121211111121211221122211111111111111111111111111", "positions_angstrom": [[3.637, 4.17, 9.455], [0.858, 0.258, 6.586], [0.683, 7.931, 6.238], [0.767, 7.976, 7.869], [4.721, 2.781, 14.872], [5.648, 7.048, 6.493], [1.409, 3.101, 6.651], [4.431, 9.446, 10.848], [6.904, 7.275, 5.441], [0.89, 2.567, 15.988], [9.675, 10.072, 12.182], [8.52, 2.298, 8.114], [3.484, 4.101, 12.241], [5.815, 0.663, 15.342], [2.857, 6.079, 7.958], [1.398, 2.166, 17.49], [3.294, 8.258, 10.92], [5.121, 1.476, 13.976], [8.388, 7.774, 11.213], [1.938, 3.618, 15.337], [10.346, 3.455, 6.393], [1.143, 9.414, 5.704], [4.652, 2.372, 17.506], [9.733, 8.672, 11.332], [4.306, 6.373, 5.837], [8.108, 4.556, 6.892], [7.948, 8.412, 7.525], [8.141, 2.042, 5.641], [6.682, 1.514, 10.104], [7.721, 2.622, 9.534], [9.595, 5.519, 11.651], [2.028, 8.81, 10.085], [6.374, 6.53, 12.938], [8.178, 8.204, 5.905], [6.032, 8.997, 11.074], [1.36, 10.481, 8.109], [1.685, 6.778, 5.71], [8.656, 0.668, 14.379], [6.544, 9.075, 9.541], [2.986, 7.986, 12.496], [8.206, 0.493, 6.194], [6.148, 6.028, 7.641], [0.053, 6.149, 12.779], [6.993, 0.261, 7.289], [4.26, 8.473, 14.891], [2.88, 8.029, 14.126], [1.627, 2.932, 8.238], [8.802, 3.104, 6.717], [10.058, 9.199, 9.847], [5.395, 8.51, 7.222], [6.852, 3.969, 9.143], [8.741, 2.73, 10.777], [3.958, 6.976, 10.14], [9.749, 0.4, 6.708], [2.838, 5.842, 6.364], [2.6, 2.849, 9.523], [8.303, 6.139, 10.912], [7.093, 5.572, 11.838], [6.639, 9.308, 7.958], [1.596, 1.596, 6.018], [2.054, 4.409, 11.6], [2.412, 4.269, 6.079], [0.22, 7.733, 12.278], [6.222, 2.04, 12.928], [9.667, 7.594, 5.715], [8.064, 9.692, 5.2], [3.139, 5.716, 9.486], [0.899, 9.18, 8.96], [7.376, 5.182, 8.21], [8.287, 6.005, 9.306], [1.215, 5.027, 12.876], [1.576, 3.09, 10.804], [4.467, 6.73, 21.989], [4.137, 8.48, 23.8], [2.988, 10.23, 23.374], [6.946, 4.98, 23.754], [0.409, 5.09, 20.179], [9.39, 8.483, 23.797], [6.988, 10.234, 21.794], [2.484, 6.549, 14.727], [0.324, 1.481, 22.268], [5.298, 7.646, 17.314], [5.581, 4.98, 22.275], [9.48, 3.266, 18.781], [2.991, 3.23, 23.372], [1.693, 4.986, 23.75], [4.16, 5.125, 16.513], [6.994, 6.724, 21.792], [9.428, 8.818, 15.299], [6.503, 10.268, 19.475], [4.464, 3.23, 21.981], [4.463, 10.233, 21.99], [9.716, 6.734, 21.984], [1.692, 1.481, 23.74], [9.389, 4.986, 23.8], [10.287, 10.299, 19.478], [1.665, 10.171, 18.693], [8.244, 6.731, 23.377], [5.579, 1.483, 22.279], [9.387, 1.476, 23.796], [8.243, 3.232, 23.382], [8.356, 0.655, 19.474], [1.739, 3.234, 21.788], [0.98, 3.315, 19.393], [3.887, 4.139, 18.208], [6.994, 3.231, 21.796], [1.917, 4.877, 18.162], [9.715, 3.235, 21.992], [0.371, 1.538, 20.201], [8.348, 4.09, 17.159], [9.709, 10.231, 21.979], [6.948, 8.48, 23.746], [10.368, 10.131, 14.067], [1.739, 10.228, 21.787], [1.743, 6.73, 21.787], [7.823, 2.678, 19.92], [4.801, 7.194, 19.185], [4.133, 1.485, 23.8], [4.938, 9.562, 16.457], [2.991, 6.73, 23.375], [0.839, 7.276, 17.433], [3.135, 0.992, 18.279], [1.198, 6.807, 19.41], [5.932, 8.472, 20.172], [9.87, 10.267, 17.469], [0.631, 1.165, 15.174], [0.33, 4.985, 22.273], [6.654, 4.132, 16.061], [1.696, 8.483, 23.744], [7.085, 4.012, 18.773], [2.958, 7.606, 19.319], [8.242, 10.23, 23.376], [6.945, 1.485, 23.755], [8.278, 0.268, 16.332], [0.085, 8.383, 20.072], [4.136, 4.976, 23.795], [0.328, 8.484, 22.269], [5.577, 8.482, 22.276], [8.35, 6.104, 16.538], [6.917, 9.781, 17.381], [4.807, 5.259, 19.557], [7.609, 2.043, 16.866], [10.119, 3.633, 16.16], [3.123, 10.404, 16.52], [1.217, 9.298, 16.77], [5.962, 6.116, 15.878], [1.614, 9.032, 14.546], [10.111, 6.243, 14.361], [5.889, 2.519, 16.243], [4.848, 1.163, 11.177], [3.593, 4.508, 14.254], [8.812, 7.132, 15.161], [5.811, 7.701, 12.001], [7.348, 7.081, 14.175], [5.264, 5.809, 13.848], [1.136, 5.565, 16.079], [7.988, 1.286, 12.094], [6.676, 10.139, 11.938], [4.68, 10.198, 18.509], [2.95, 2.686, 19.408], [6.019, 1.58, 20.115], [3.468, 1.556, 9.719], [1.877, 5.656, 10.524], [3.977, 0.773, 13.148]]}, "structure_after_r2SCAN": {"cell_angstrom": [10.5, 10.5, 29.0], "elements": "O Si Si O O Si Si O O Si O O O O O O Si Si O O O O O Si O O O O O Si O O Si Si Si O O O O O Si O Si O O Si O Si O O O O O O Si Si Si O Si O Si O O O O O Si Si Si O O O O O Hf O O O O O Hf O Hf O Hf O O O O Hf O O O O O Hf O Hf Hf O Hf O O Hf Hf O O O O Hf O O Hf O O Hf Hf O Hf Hf O Hf Hf O O O Hf O O O O Hf O Hf O O Hf Hf O O O O O O Lu Lu O O Al Lu Lu Al O O O Lu Lu O O O O O O O", "tags": "10001001011011011111001100001111101001110010110010011001110010110010011122221221212122121122222112222121121211221221121211111121211221122211111111111111111111111111", "positions_angstrom": [[3.593, 4.246, 9.525], [0.858, 0.258, 6.586], [0.683, 7.931, 6.238], [0.767, 7.976, 7.869], [4.798, 3.046, 14.972], [5.648, 7.048, 6.493], [1.409, 3.101, 6.651], [4.377, 9.617, 10.811], [6.904, 7.275, 5.441], [0.744, 2.975, 15.884], [9.567, 10.186, 12.121], [8.52, 2.298, 8.114], [3.407, 4.226, 12.263], [5.895, 0.601, 15.083], [2.857, 6.079, 7.958], [1.083, 2.718, 17.461], [3.289, 8.383, 10.931], [5.179, 1.759, 14.03], [8.337, 7.886, 11.201], [1.837, 4.042, 15.347], [10.346, 3.455, 6.393], [1.143, 9.414, 5.704], [4.356, 2.898, 17.502], [9.678, 8.792, 11.268], [4.306, 6.373, 5.837], [8.108, 4.556, 6.892], [7.948, 8.412, 7.525], [8.141, 2.042, 5.641], [6.657, 1.589, 10.103], [7.732, 2.647, 9.512], [9.527, 5.629, 11.628], [1.992, 8.856, 10.109], [6.295, 6.744, 12.88], [8.178, 8.204, 5.905], [5.977, 9.202, 11.047], [1.36, 10.481, 8.109], [1.685, 6.778, 5.71], [8.682, 1.148, 14.205], [6.542, 9.166, 9.544], [2.978, 8.186, 12.525], [8.206, 0.493, 6.194], [6.148, 6.028, 7.641], [0.006, 6.33, 12.687], [6.993, 0.261, 7.289], [4.147, 8.708, 14.984], [2.798, 8.302, 14.141], [1.627, 2.932, 8.238], [8.802, 3.104, 6.717], [10.024, 9.274, 9.785], [5.395, 8.51, 7.222], [6.852, 3.969, 9.143], [8.763, 2.829, 10.727], [3.916, 7.068, 10.163], [9.749, 0.4, 6.708], [2.838, 5.842, 6.364], [2.548, 2.933, 9.553], [8.236, 6.25, 10.896], [7.019, 5.725, 11.844], [6.639, 9.308, 7.958], [1.596, 1.596, 6.018], [1.986, 4.534, 11.602], [2.412, 4.269, 6.079], [0.233, 7.86, 12.119], [6.216, 2.31, 12.92], [9.667, 7.594, 5.715], [8.064, 9.692, 5.2], [3.107, 5.804, 9.502], [0.899, 9.18, 8.96], [7.376, 5.182, 8.21], [8.24, 6.052, 9.305], [1.153, 5.204, 12.863], [1.507, 3.205, 10.823], [4.048, 7.541, 21.779], [3.718, 9.291, 23.59], [2.569, 11.041, 23.164], [6.526, 5.791, 23.544], [0.129, 5.856, 19.949], [8.971, 9.294, 23.587], [6.569, 11.045, 21.585], [2.429, 6.811, 14.754], [-0.095, 2.291, 22.058], [5.123, 8.122, 17.362], [5.162, 5.79, 22.066], [9.094, 4.139, 18.666], [2.572, 4.041, 23.162], [1.274, 5.797, 23.54], [4.392, 5.226, 16.502], [6.575, 7.535, 21.583], [9.361, 9.216, 15.102], [6.206, 11.019, 19.351], [4.045, 4.041, 21.771], [4.044, 11.044, 21.78], [9.296, 7.545, 21.774], [1.273, 2.291, 23.53], [8.97, 5.797, 23.591], [9.958, 11.056, 19.213], [1.348, 10.781, 18.548], [7.825, 7.542, 23.167], [5.16, 2.294, 22.069], [8.968, 2.287, 23.586], [7.823, 4.042, 23.172], [8.029, 1.532, 19.318], [1.32, 4.045, 21.578], [0.729, 4.024, 19.259], [3.771, 4.64, 18.385], [6.575, 4.042, 21.586], [1.888, 5.438, 18.058], [9.296, 4.045, 21.782], [-0.004, 2.302, 19.998], [8.278, 4.68, 16.818], [9.29, 11.042, 21.769], [6.529, 9.291, 23.536], [10.302, 10.507, 13.942], [1.32, 11.038, 21.577], [1.324, 7.541, 21.578], [7.389, 3.471, 19.653], [4.604, 7.784, 19.233], [3.714, 2.296, 23.59], [4.756, 10.031, 16.449], [2.572, 7.54, 23.165], [0.71, 7.865, 17.279], [2.883, 1.568, 18.169], [0.913, 7.588, 19.278], [5.631, 9.234, 20.042], [9.513, 10.875, 17.264], [0.617, 1.518, 15.144], [-0.089, 5.796, 22.063], [6.769, 4.906, 15.553], [1.276, 9.293, 23.534], [6.499, 4.363, 18.134], [2.765, 8.182, 19.201], [7.823, 11.041, 23.166], [6.526, 2.296, 23.545], [7.852, 0.855, 16.062], [-0.27, 9.146, 19.88], [3.716, 5.787, 23.585], [-0.091, 9.295, 22.059], [5.158, 9.293, 22.066], [8.577, 6.65, 16.518], [6.674, 10.372, 17.398], [4.703, 5.847, 19.722], [7.261, 2.622, 16.532], [9.954, 4.021, 15.914], [2.96, 10.913, 16.426], [0.97, 9.909, 16.624], [5.69, 6.766, 15.735], [1.538, 9.334, 14.483], [10.035, 6.571, 14.242], [5.647, 3.682, 16.447], [4.811, 1.38, 11.242], [3.529, 4.747, 14.25], [8.766, 7.544, 14.997], [5.749, 7.885, 11.914], [7.249, 7.372, 14.108], [5.074, 6.173, 13.753], [0.906, 6.026, 15.998], [7.934, 1.461, 12.077], [6.585, 10.319, 11.968], [4.394, 10.793, 18.456], [2.649, 3.235, 19.389], [5.622, 2.356, 19.932], [3.402, 1.637, 9.776], [1.813, 5.757, 10.502], [3.971, 1.12, 13.228]]}, "run_times": ["melt and quench of 2 cells with the learned potential PET-MAD, 64 runs (164 atoms): 2,341 to 5,345 s each on 4 vCPUs (AMD EPYC, Intel Xeon).", "r²SCAN relaxation, 128 runs (164 atoms): 129 to 1,800 s each on 16 vCPUs (AMD EPYC, Intel Xeon).", "HSE06 single point, 4 runs (164 atoms): 453 to 1,175 s each on 16 vCPUs (AMD EPYC, Intel Xeon)."]}